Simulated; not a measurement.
{"formula": "Zn2(O2)F4", "space_group": "Cm", "property": "band gap", "method": {"name": "HSE06, without phonons or spin–orbit coupling", "program": "dft", "known_error": "We have no test on such magnets, and in our tests on 44 magnetic insulators of 3d metals HSE06 missed the measured gap by 0.7 eV on average."}, "notes": ["Whether the gap is direct is judged in the zone of the magnetic cell, which is twice as large as the crystal's primitive cell and folds its bands.", "The remaining notes are on the crystal's structure and ground state.", "r²SCAN+rVV10 can choose the wrong magnetic order, or give one to a crystal that really has none."], "caution": "The crystal's structure or ground state is in some doubt; see the notes after the results.", "structure": {"cell": {"a": 5.405, "b": 3.111, "c": 12.147, "beta": 97.93}, "sites": [["Zn", "2a", 0, 0, 0], ["Zn", "2a", 0.2264, 0, 0.6577], ["O", "2a", 0.4181, 0, 0.2794], ["O", "2a", 0.4827, 0, 0.3781], ["F", "2a", 0.3085, 0, 0.9202], ["F", "2a", 0.5843, 0, 0.7371], ["F", "2a", 0.6915, 0, 0.0799], ["F", "2a", 0.8682, 0, 0.5775]], "relaxed_in": "r²SCAN+rVV10", "starting_structure": "a calculated one from the Alexandria database"}, "values": {"band_gap_eV": 4.55, "gap_type": "indirect", "least_direct_gap_eV": 4.77, "sizes_of_the_largest_moments_within_atomic_spheres_μB": {"O": 0.56}}, "ground_state": {"method": "r²SCAN+rVV10", "program": "dft", "energy_above_hull_meV_per_atom": 73, "band_gap_eV": 2.67, "magnetic_order": "antiferromagnetic"}, "notes_on_the_results": {"notes": ["The remaining notes are on the crystal's structure and ground state.", "In its magnetic order, a distortion strains the crystal by up to 0.4% and shifts atoms by up to 0.08 Å, which is averaged out in the structure that is given."]}, "run_times": {"this_property": ["HSE06 single point with band energies (16 atoms, 40 k-points, bands at 7 k-points, spin-polarised): 29 s on 16 vCPUs (AMD EPYC)."]}}